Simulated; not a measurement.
{"step": "Ru(Me-amd)2* + H* → Ru(Me-amd)* + HMe-amd*", "abbreviations": {"HMe-amd": "N,N'-dimethylacetamidine, C4H10N2", "Me-amd": "N,N'-dimethylacetamidinate, C4H9N2"}, "face": "Ru(0001)", "about": "Part of a network of reactions for the thermal atomic layer deposition of Ru on itself. The slab was cut from the crystal at rev-vdW-DF2's lattice (a = 2.711, c = 4.276 Å), and is 6.4 Å thick, with its lowest 50% of atoms held. In rev-vdW-DF2's tests of this slab with Cl, CO and an adatom, a finer k-mesh than the energies' moved an energy of adsorption by up to 0.01 eV (0.5%), a wider cell (where the site was the same) by 0.01 eV (0.6%), and more held layers by 0.07 eV (3.3%), where the percentages are of those energies' mean size.", "method": "Plane-wave PAW DFT in our DFT code. rev-vdW-DF2 made the structures and vibrations, from starts that learned potentials proposed, and r²SCAN+rVV10, optB88-vdW and RPBE are single points on those structures. optB88-vdW is close kin to rev-vdW-DF2, so their agreement shows little, and RPBE has no dispersion, so it binds large fragments too weakly. A star marks what is adsorbed. Each fragment is alone in its cell on a clean face, where a film that grows is crowded and rough. Energies are electronic, with no zero-point energy unless they say so. The slab is Ru100, with its lowest 50 atoms held, in a cell of 1.59 nm² by 25 Å, with a dipole correction. Its k-mesh is 2×2 shifted for structures and 3×3 shifted for energies, which are extrapolated from a Gaussian smearing of 0.2 eV. Each energy had a search for lower electronic states. rev-vdW-DF2's also tested for a magnet, and the other methods have spin only where it found one. Wavenumbers are with the slab held still, so by the reduced mass the stretch of a bond to one of its atoms is too low, by up to about half where that atom is much the lighter. Reactants and products are each at their lowest found, and apart, from runs that aren't among those timed here. Atoms count as bonded within 1.22 times the sum of their covalent radii plus 0.1 Å, and hollows of different stacking aren't told apart.", "search": "The learned potential PET-MAD began 64 scans, and refined the lowest, which it also tried at 24 other places. Another learned potential climbed from 32 copies of the lowest tops. DFT tried 2 of the lowest paths, and a lower one may exist. Moves between sites and conformers are taken to be faster than the step. One calculator jumped between all these structures, which is the likely cause of any warning on its trajectory's energy.", "known_errors": ["Against 15 barriers of small molecules on Ru, Rh, Ir and NiAl, derived from measurements (three are those of functionals that match molecular beams, one of them RPBE), the mean absolute error was 0.41 eV (46% of the mean size) in rev-vdW-DF2, 0.50 (55%) in r²SCAN+rVV10, 0.35 (39%) in optB88-vdW and 0.16 (18%) in RPBE. On average rev-vdW-DF2 put the 7 from the gas 0.56 eV (77%) too low, the 5 splittings on the surface 0.29 eV (31%) too low and the 3 recombinations 0.28 eV (22%) too high. In rev-vdW-DF2, 29 differences between them of over 0.2 eV (0.87 on average) were 58% off, and 86% had the right sign. So rev-vdW-DF2 missed our pass mark (0.2 eV and 25%, with differences under 50% off and 85% right in sign). RPBE met it. Trends between faces are barely tested. No measured case had a halogen, a precursor or a large ligand, or was on Mo or a silicide.", "In all 26 whole reactions that were checked against tabulated enthalpies (of metal halides, carbonyls and RuO₄), all four methods put the way from the gaseous precursor to the film too far uphill, by a mean 1.6 to 1.9 eV a molecule (47% to 57% of the mean size). Their spread doesn't show this error, and how it's shared among the steps is unknown.", "A random 162 steps were searched again on PET-MAD alone, about three times as hard and from another seed. In rev-vdW-DF2 its top was over 0.1 eV lower (about 14% of a typical barrier) in 24, and that much higher in 11. Only 10 of the lower ones were converged saddles that lead to the products, and those were at most 0.5 eV lower.", "As a test of the program alone, VASP made r²SCAN+rVV10 single points on the same structures for 1099 steps of smaller fragments without spin. Its barriers differed from our DFT code's by a mean 0.004 eV (0.6% of their mean size), and by at most 0.03."], "outcome": "On the lowest proposed path DFT couldn't converge this step's saddle, so the barrier is only an estimate, which may be too high or too low. The top is no stationary point: DFT relaxed it with its reacting coordinates held where PET-MAD's path was highest, and with springs on any other bond within the adsorbate that was about to part. Its distances from the slab were held too, as a first relaxation slid away from that point or was otherwise unsound. ", "reaction_energy_eV": {"rev-vdW-DF2": 0.49, "r²SCAN+rVV10": 0.44, "optB88-vdW": 0.39, "RPBE": -0.06, "range": "0.55 eV, 159% of their mean size (0.10 eV without RPBE)", "signs": "differ, but only by RPBE's"}, "in_rev-vdW-DF2": {"apart": {"Ru(Me-amd)2*": "Ru to 4 Ru; N to 1 Ru (×4); C to 1 Ru (×2)", "H*": "H to 3 Ru", "Ru(Me-amd)*": "Ru to 3 Ru; N to 1 Ru (×2)", "HMe-amd*": "N to 2 Ru; C to 1 Ru; N to 1 Ru"}, "at_the_top": {"bonds_to_the_slab_Å": {"Ru1–Ru(s)": [2.45], "N6–Ru(s)": [2.2], "N12–Ru(s)": [2.17], "N21–Ru(s)": [2.23], "N27–Ru(s)": [2.17], "H32–Ru(s)": [1.72, 1.82, 1.84]}, "own_bonds_Å": {"Ru1–N6": 2.17, "C2–N6": 1.47, "Ru1–C7": 2.11, "N6–C7": 1.38, "C7–C8": 1.5, "Ru1–N12": 2.15, "C7–N12": 1.39, "N12–C13": 1.47, "Ru1–N21": 2.26, "C17–N21": 1.47, "Ru1–C22": 2.24, "N21–C22": 1.36, "C22–C23": 1.5, "Ru1–N27": 2.33, "C22–N27": 1.36, "N27–C28": 1.46}, "bader_charge_e": -0.59, "bader_charges_e": {"Ru1": 0.57, "C2": 0.3, "N6": -1.0, "C7": 0.71, "C8": 0.02, "N12": -1.01, "C13": 0.3, "C17": 0.31, "N21": -1.04, "C22": 0.81, "C23": 0.02, "N27": -1.06, "C28": 0.32}, "work_function_eV": {"clean": 5.29, "with_it": 3.52}, "d_band_centre_of_the_bonded_atoms_when_clean_eV": -1.46, "largest_move_of_a_slab_atom_Å": 0.16, "wavenumbers_cm-1": "34 46 51 61 84 87 91 106 138 154 174 185 192 204 225 230 253 258 272 280 289 290 325 359 372 379 402 410 412 469 495 503 519 559 578 752 767 781 924 940 987 989 999 1008 1019 1079 1083 1085 1086 1089 1094 1101 1117 1117 1123 1304 1319 1332 1342 1353 1358 1382 1386 1390 1399 1407 1412 1414 1415 1417 1421 1426 1435 1442 1447 1449 1452 1507 2873 2874 2889 2899 2917 2931 2934 2950 2951 2965 2969 2969 2973 2973 3003 3032 3078 3082", "structure_Å": "Ru1 0.00 0.00 2.35; C2 -2.77 1.31 2.98; H3 -2.25 1.48 3.94; H4 -2.71 2.24 2.39; H5 -3.83 1.09 3.16; N6 -2.15 0.22 2.20; C7 -1.81 -0.91 2.93; C8 -2.43 -1.21 4.27; H9 -1.93 -2.04 4.78; H10 -2.43 -0.33 4.93; H11 -3.48 -1.49 4.09; N12 -1.10 -1.85 2.20; C13 -0.62 -3.02 2.95; H14 0.17 -3.51 2.35; H15 -0.17 -2.74 3.92; H16 -1.44 -3.74 3.10; C17 0.54 3.11 3.06; H18 0.21 2.80 4.06; H19 -0.32 3.53 2.51; H20 1.30 3.91 3.15; N21 1.07 1.99 2.27; C22 1.87 1.10 2.92; C23 2.39 1.40 4.30; H24 3.17 0.71 4.61; H25 1.60 1.40 5.06; H26 2.83 2.42 4.28; N27 2.33 0.02 2.21; C28 3.10 -0.99 2.93; H29 3.10 -1.92 2.33; H30 4.15 -0.67 3.04; H31 2.67 -1.23 3.92; H32 -0.27 1.79 0.70; Ru(s) -0.10 0.16 -0.09; Ru(s) -2.78 0.20 0.09; Ru(s) -1.42 -2.13 0.07; Ru(s) 1.32 2.52 0.12; Ru(s) 2.65 0.18 0.07; Ru(s) -1.57 2.67 -0.03"}}, "notes": ["Whatever has over nine atoms other than H is in a wider cell than the rest. Each energy is taken against its own cell's clean slab."], "run_times": ["a search for a fragment's poses with the learned potential PET-MAD (131 atoms): 366 s on 16 vCPUs (AMD EPYC).", "a search for a step's saddles with the learned potential PET-MAD (132 atoms): 6,365 s on 16 vCPUs (AMD EPYC).", "rev-vdW-DF2 search for a saddle and its ends in our DFT code, with the learned potential PET-MAD choosing the steps, 2 runs (132 atoms): 5,723 to 13,453 s each on 16 vCPUs (AMD EPYC).", "rev-vdW-DF2 relaxation of a slab in our DFT code (100 atoms): 82 s on 16 vCPUs (AMD EPYC).", "rev-vdW-DF2 single point on a slab in our DFT code, with a search for lower electronic states, 3 runs (100 to 132 atoms): 47 to 1,507 s each on 16 vCPUs (AMD EPYC).", "r²SCAN+rVV10 single point on a slab in our DFT code, with a search for lower electronic states, 2 runs (100 to 132 atoms): 266 to 599 s each on 16 vCPUs (AMD EPYC).", "optB88-vdW single point on a slab in our DFT code, with a search for lower electronic states, 2 runs (100 to 132 atoms): 78 to 145 s each on 16 vCPUs (AMD EPYC).", "RPBE single point on a slab in our DFT code, with a search for lower electronic states, 2 runs (100 to 132 atoms): 54 to 141 s each on 16 vCPUs (AMD EPYC).", "searches for saddles and their ends with a learned potential, and not DFT (132 atoms): 22 s on one shared H100.", "rev-vdW-DF2 relaxation of a held top in our DFT code, with the learned potential PET-MAD choosing the steps (132 atoms): 251 s on 16 vCPUs (AMD EPYC).", "rev-vdW-DF2 force constants of an adsorbate by finite differences in our DFT code, 6 runs (132 atoms): 1,527 to 2,478 s each on 16 vCPUs (AMD EPYC)."]}